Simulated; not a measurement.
{"formula": "RhPd6Pt5", "space_group": "Immm", "property": "relaxed structure and formation energy", "method": {"name": "r²SCAN", "program": "dft", "known_error": "On alloys and other crystals with few anions or none in our tests, it missed measured formation enthalpies by 0.05 eV per atom and volumes by 1.5% on average. Its competing phases and elements may have used any of our builds. Put on one zero, their energies agreed within 0.13 meV per atom in nine of ten, but about one magnetic run in fifty ended in another state."}, "notes": ["A learned potential took the relaxation's first steps, and DFT finished it. No distortion of lower symmetry was looked for, except any that an order of spins or orbitals brings, so the crystal may be unstable against one.", "The values with spin–orbit coupling rest on a further run, with no atom moved and the spins started along c. All the others leave it out.", "The hull is built from a list of measured and predicted phases of these elements, in the same method. Most of those were relaxed by a learned potential and then loosely by DFT, which in a few left the potential's cell as it was.", "In our tests the cohesive energies of 22 transition metals missed by 0.4 eV per atom on average, and a compound carries its elements' errors in proportion.", "The states at the Fermi level are averaged over about 0.1 eV.", "A label such as Pd1 counts that element's sites, in the structure's order.", "The formation energy is relative to fcc Rh, fcc Pd (ferromagnetic in r²SCAN, unlike the real metal; the moments lower that metal by about 10 meV per Pd atom) and fcc Pt.", "Our list of phases has no other structure of this formula, so none was compared.", "The magnetic orders were compared without spin–orbit coupling, which is strong on Rh, and can change which is lowest.", "r²SCAN can give a metal moments that are too large, or that the real one lacks, and can choose the wrong order."], "values": {"formation_energy_eV_per_atom": -0.015, "energy_above_hull_meV_per_atom": 21, "cohesive_energy_eV_per_atom": 4.88, "band_gap_eV": 0.0, "states_at_fermi_level_per_eV_per_atom": 1.33, "unenhanced_sommerfeld_coefficient_mJ_per_K2_per_mol_of_atoms": 3.14, "density_g_per_cm3": 15.82, "volume_Å3_per_atom": 15.01, "magnetic_order": "ferromagnetic", "kind_of_order_is_decided_in_this_method": true, "net_moment_μB_per_formula_unit": 5.35, "formation_energy_with_spin_orbit_eV_per_atom": -0.019, "band_gap_with_spin_orbit_eV": 0.0, "states_at_fermi_level_with_spin_orbit_per_eV_per_atom": 1.42, "dimensions_of_bonding": 3, "is_polar": false, "nearest_neighbours_Å": {"Pd–Pt": 2.74, "Pt–Pt": 2.74, "Pd–Pd": 2.75, "Rh–Pt": 2.75}, "neighbours": {"Rh": "4 Pt at 2.75 Å and 8 Pd (4 at 2.75 and 4 at 2.76 Å) [cuboctahedron]", "Pd1": "6 Pt (2 at 2.74, 2 at 2.79 and 2 at 2.80 Å), 2 Rh at 2.75 Å and 4 Pd at 2.75 Å [cuboctahedron]", "Pd2": "4 Pd (2 at 2.75 and 2 at 2.76 Å), 1 Rh at 2.76 Å and 7 Pt (2 at 2.76, 4 at 2.78 and 1 at 2.80 Å) [cuboctahedron]", "Pt1": "4 Pt at 2.74 Å and 8 Pd (4 at 2.78 and 4 at 2.80 Å) [cuboctahedron]", "Pt2": "4 Pt (2 at 2.74 and 2 at 2.78 Å) and 8 Pd (6 at 2.78 and 2 at 2.79 Å) [cuboctahedron]", "Pt3": "8 Pd (2 at 2.74, 4 at 2.76 and 2 at 2.80 Å), 2 Rh at 2.75 Å and 2 Pt at 2.78 Å [cuboctahedron]"}, "shortest_distances_of_other_pairs_Å": {"Rh–Rh": 3.9}, "lowest_mixture_of_other_formulas": [{"formula": "Pd5Pt3", "space_group": "R-3m", "share_of_atoms": 0.444, "formation_energy_eV_per_atom": -0.035, "structure_is_from": "Alexandria"}, {"formula": "PdPt", "space_group": "R-3m", "share_of_atoms": 0.444, "formation_energy_eV_per_atom": -0.04, "structure_is_from": "the Materials Project"}, {"formula": "Rh3Pt", "space_group": "I4/mmm", "share_of_atoms": 0.111, "formation_energy_eV_per_atom": -0.023, "structure_is_from": "the Materials Project"}], "energy_above_that_mixture_meV_per_atom": 21}, "structure": {"cell": {"a": 3.898, "b": 7.898, "c": 11.705}, "sites": [["Rh", "2a", 0, 0, 0], ["Pd", "4h", 0, 0.2541, 0.5], ["Pd", "8l", 0, 0.2482, 0.1662], ["Pt", "2d", 0.5, 0, 0.5], ["Pt", "4i", 0, 0, 0.3349], ["Pt", "4j", 0.5, 0, 0.1657]], "relaxed_in": "r²SCAN", "before_relaxation": {"source": "a calculated one from the Alexandria database", "space_group": "Immm", "cell": {"a": 3.937, "b": 7.868, "c": 11.873}, "sites": [["Rh", "2a", 0, 0, 0], ["Pd", "4h", 0, 0.2521, 0.5], ["Pd", "8l", 0, 0.2487, 0.1661], ["Pt", "2d", 0.5, 0, 0.5], ["Pt", "4i", 0, 0, 0.3336], ["Pt", "4j", 0.5, 0, 0.1654]]}}, "run_times": {"relaxation_and_ground_state": ["The learned potential PET-MAD, first guess at the structure, which DFT may not use (12 atoms): 12 s on 4 vCPUs (AMD EPYC).", "r²SCAN single point, 2 runs (12 atoms): 17 s (288 k-points, light settings) and 22 s (48 k-points, spin-polarised) on 4 vCPUs (Intel Xeon).", "r²SCAN single point, 10 runs (spin-polarised): from 8 s (12 atoms, 288 k-points, light settings) to 7.2 min (48 atoms, 150 k-points) on 16 vCPUs, summing to 13 min.", "r²SCAN relaxation, 4 runs (spin-polarised): from 30 s (12 atoms, 288 k-points, 5 steps) to 4.4 min (48 atoms, 60 k-points, 4 steps) on 16 vCPUs, summing to 6.8 min.", "r²SCAN single point with band energies (12 atoms, 540 k-points, bands at 192 k-points, spin-polarised): 34 s on 16 vCPUs (AMD EPYC).", "r²SCAN single point with density of states (12 atoms, 128 k-points, 1,024-point k-mesh for the density of states, spin-polarised): 15 s on 16 vCPUs (AMD EPYC).", "r²SCAN+SOC single point with density of states (12 atoms, 128 k-points, 1,024-point k-mesh for the density of states): 1.9 min on 16 vCPUs (Intel Xeon).", "Together these used 6.1 vCPU-hours."]}}